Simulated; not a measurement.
{"title": "On bare NiO(100), SiF₄ converts the oxide: one Ni atom leaves with F ligands, and the rest of the reagent stays", "sort": "conversion", "process": "A model of a step in thermal atomic layer etching. Materials and reagents are varied systematically, so this pair needn't be a known or workable etch.", "surface": "bare NiO(100). The reacting atom is one of the top Ni atoms, chosen for its low coordination. It starts with 5 O as neighbours.", "notation": "Each energy is that of its equation's right side less the left, so it's negative where energy is released. What isn't in square brackets is a gas.", "series": [{"series": "On oxides, SiF₄ converts the oxide: a metal atom leaves with F ligands, and the rest of the reagent stays", "what_changes": "the surface", "here": "bare NiO(100)"}, {"series": "On the (100) face of a rock-salt oxide, SiF₄ converts the oxide: a metal atom leaves with F ligands, and the rest of the reagent stays", "what_changes": "the compound", "here": "NiO"}, {"series": "On bare NiO(100), a reagent converts the oxide: one Ni atom leaves with F ligands, and the rest of the reagent stays", "what_changes": "the reagent", "here": "SiF₄"}], "method": {"slab": "The slab was cut from the crystal, at r²SCAN+rVV10's lattice, as a stoichiometric and nonpolar one whose ending the learned potential PET-MAD chose. Both its sides were relaxed in r²SCAN+rVV10 before its lowest atoms were held. Its ions start in high spin, in an antiferromagnetic order. The searches for lower electronic states keep that order, and no Hubbard U is used. For this record DFT relaxed all but the 64 held atoms of the slab's 160 (Ni₈₀O₈₀), in a periodic cell of 11.75 by 12.08 Å at 76° (1.38 nm²) that is 27.5 Å high.", "dft": "Plane-wave PAW DFT in our DFT code, with a cutoff of 570 eV (around which the plane waves fade out), the Γ point alone, Gaussian smearing of 0.02 eV and a dipole correction. Each gas is one molecule in a box, at the same cutoff. Structures were converged on r²SCAN+rVV10's own forces, to 0.03 eV/Å unless a doubt says otherwise, by our optimiser, in which a learned potential only chooses the next point. Each energy is then a single point with a search for lower electronic states, magnetic ones included. The values in HSE06-D3(BJ), rev-vdW-DF2, RPBE and ωB97M-V are such single points on r²SCAN+rVV10's structures, and not those methods' own minima or saddles. RPBE has no dispersion term, so can put a state that dispersion binds, as it does a large adsorbed molecule, far too high.", "search": "Each changed surface was searched with the potential PET-MAD-S 1.6, learned from r²SCAN without spin, with D3(BJ) added, in 432 relaxations from random starts, short hot dynamics, ligands placed anew and hops of anions. That potential was shown Mg in place of Ni. The lowest forms were then annealed and ranked again by a second learned potential, for further starts. Only forms in which every ligand is whole and bonded to some metal atom or the new centre, and no other metal atom has moved by over 1.6 Å, were counted. Those counts include a deeper search, from new starts and with more moves of anions, for the surface with 1 Si in place of its Ni atom, and 2 F adsorbed. Molecules' shapes and spins were searched with the learned potential OrbMol-v2. DFT relaxed the lowest one or few of each, and its own lowest is given. A lower form may exist."}, "known_errors": ["This sort of step hasn't been checked against measurements on surfaces.", "A search with twice the effort and another seed led DFT to a form of one of the changed surfaces over 0.1 eV lower in 11 of 46 repeated cases (by up to 1.33 eV). Those repeats were made without any deeper search. On halides, slabs with 1.5 to 2.1 times the atoms changed 12 cases' energies by 0.076 eV on average (2.1% of their mean size), and by at most 0.22. VASP, on the same structures and where it found the same total moments, changed 26 cases' energies by 0.035 eV on average (1.3% of their mean size), and by at most 0.18. A finer k-mesh changed 24 cases' energies by 0.007 eV on average (0.2% of their mean size), and by at most 0.08.", "With two or more ligands on the atom, one search alone can miss a far lower form. ", "Molecules and crystals passed our check of the changes between like cases, against measured or tabulated enthalpies, which include the vibrations that these energies lack. r²SCAN+rVV10's mean errors, with their shares of the enthalpies' mean size, were 0.17 eV (5%) for 19 sublimations of halides, 0.10 eV (9%) for 13 gaseous dimers and adducts, 0.31 eV (33%) for 9 gas reactions that each exchange two to four F for Cl (half of it from InF₃ alone) and 0.33 eV (35%) for 4 reactions that form gaseous acetylacetonates. In the first two groups its values mostly lie above the enthalpies. On r²SCAN+rVV10's structures the four shares were 4, 8, 50 and 52% in HSE06-D3(BJ); 11, 10, 39 and 46% in rev-vdW-DF2; 43, 42, 41 and 53% in RPBE; 4, 5, 35 and 24% in ωB97M-V.", "Energies are electronic ones, extrapolated to no smearing, with no zero-point, thermal or entropy terms and no spin–orbit coupling. They hold for this slab and coverage, and the slab's size wasn't varied for this case.", "These are differences between minima. No barrier was calculated, nor any decomposition of the ligands, and each gas is the one written molecule, though some would condense or form larger ones.", "A conversion counts from the free reagent and the bare surface, so it includes the binding of all that stays. The merely adsorbed reagent may lie far lower, so a negative value doesn't show that the oxide is etched."], "values": [{"quantity": "energy of the conversion", "definition": "[the starting surface] + SiF₄ → [the surface with 1 Si in place of its Ni atom, and 2 F adsorbed] + NiF₂", "eV": {"r²SCAN+rVV10": 3.23, "HSE06-D3(BJ)": 2.86, "rev-vdW-DF2": 2.67, "RPBE": 2.57, "ωB97M-V": 2.92}, "agreement": "The 4 methods with dispersion agree on the sign, and span 0.56 eV, or 17% of r²SCAN+rVV10's value. RPBE, without dispersion, has the same sign as r²SCAN+rVV10."}], "notes": ["HSE06-D3(BJ)'s values are less sure, since the program warned of the starting surface and the surface with 1 Si in place of its Ni atom, and 2 F adsorbed (dispersion reference change).", "D3's coefficients for Ni switch near these structures, by a step of about 0.07 eV for each such atom, so HSE06-D3(BJ)'s values, and any that build on them, are less sure."], "states": {"about": "All of these are r²SCAN+rVV10's, unless a key names another method. An atom's number is its place in the cell, and a bonded neighbour is any atom within about 1.3 times the sum of the covalent radii. Atoms' moments are Hirshfeld's. A slab's gap and edges are those of the whole thin slab at its k-points, surface states and underside included, so they aren't the material's own. Where a molecule has no bound empty level, its LUMO is a state of its box. The dipole is the whole cell's, and is positive where its positive end is on top. Numbers differ from state to state. Positions are those of the reacting atom, its ligands and their bonded neighbours, or of the atoms around a vacancy, with the vacuum along +z.", "each": [{"state": "the starting surface", "formula": "Ni₈₀O₈₀", "bonded_neighbours_Å": {"Ni76": "O123 2.05, O131 2.07, O142 2.07, O139 2.08, O138 2.08"}, "bonds_that_tie_it_to_the_surface_Å": {"Ni76": [2.05, 2.07, 2.07, 2.08, 2.08]}, "bader_charges_e": {"Ni76": 1.24}, "moments_muB": {"cell": 0.0, "Ni76": -1.6, "sizes on the other Ni": "1.55 to 1.60"}, "gap_eV": {"r²SCAN+rVV10": 1.92, "HSE06-D3(BJ)": 3.71}, "band_edges_from_the_vacuum_eV": {"r²SCAN+rVV10": {"highest_filled": -4.81, "lowest_empty": -2.89}, "HSE06-D3(BJ)": {"highest_filled": -5.58, "lowest_empty": -1.87}}, "dipole_e_Å": 0.0, "positions_Å": "Ni76 4.41 7.27 14.25; O123 4.41 7.30 12.20; O131 2.94 5.81 14.26; O138 2.94 8.74 14.26; O139 5.88 8.74 14.26; O142 5.88 5.81 14.26"}, {"state": "SiF₄", "formula": "SiF₄", "bonded_neighbours_Å": {"Si1": "F4 1.56, F5 1.56, F2 1.56, F3 1.56"}, "bader_charges_e": {"Si1": 3.4, "F5": -0.85}}, {"state": "the surface with 1 Si in place of its Ni atom, and 2 F adsorbed", "formula": "Ni₇₉SiO₈₀F₂", "other_starts_relaxed_by_dft_lie_higher_by_eV": [0.01, 0.01, 0.26, 1.25], "bonded_neighbours_Å": {"Si160": "F161 1.62, O137 1.78, O141 1.82, O130 1.83, O138 1.83, O122 2.11"}, "bonds_that_tie_it_to_the_surface_Å": {"Si160": [1.78, 1.82, 1.83, 1.83, 2.11]}, "ligands'_bonds_to_metal_atoms_Å": ["F: F161–Si160 1.62", "F: F162–Ni78 1.83"], "bader_charges_e": {"Si160": 3.29, "F161": -0.88, "F162": -0.75, "sum over the ligands": -1.63}, "moments_muB": {"cell": 2.0, "Si160": 0.02, "sizes on the other Ni": "1.55 to 1.63"}, "gap_eV": {"r²SCAN+rVV10": 1.5, "HSE06-D3(BJ)": 3.67}, "band_edges_from_the_vacuum_eV": {"r²SCAN+rVV10": {"highest_filled": -5.6, "lowest_empty": -4.1}, "HSE06-D3(BJ)": {"highest_filled": -6.78, "lowest_empty": -3.11}}, "dipole_e_Å": -0.89, "positions_Å": "Ni78 1.42 10.27 14.43; O122 4.42 7.28 12.27; O130 3.13 5.99 14.21; O137 3.16 8.53 14.20; O138 5.70 8.56 14.21; O141 5.70 6.00 14.20; Si160 4.41 7.28 14.38; F161 4.44 7.25 16.00; F162 1.54 10.14 16.25"}, {"state": "NiF₂", "formula": "NiF₂", "bonded_neighbours_Å": {"Ni1": "F3 1.70, F2 1.70"}, "bader_charges_e": {"Ni1": 1.26, "F2": -0.63, "F3": -0.63}, "moments_muB": {"molecule": 2.0, "Ni1": 1.64, "F2": 0.18, "F3": 0.18}, "homo_lumo_gap_eV": {"r²SCAN+rVV10": 2.19, "HSE06-D3(BJ)": 4.75}, "positions_Å": "Ni1 8.01 8.00 8.00; F2 9.34 8.30 9.00; F3 6.67 7.70 7.00"}]}, "run_times": ["r²SCAN+rVV10 relaxation in our DFT code, with the learned potential PET-MAD choosing the steps, 6 runs (160 to 162 atoms): 346 to 829 s each on 16 vCPUs (AMD EPYC).", "r²SCAN+rVV10 single point in our DFT code, with a search for lower electronic states, 6 runs (160 to 162 atoms): 174 to 285 s each on 16 vCPUs (AMD EPYC).", "search for low forms with the learned potential PET-MAD and D3(BJ), 4 runs (161 to 162 atoms): 1,898 to 3,890 s each on 16 vCPUs (AMD EPYC).", "search for low forms with the learned potential PET-MAD and D3(BJ) (160 atoms): 2,071 s on 32 vCPUs (AMD EPYC).", "rev-vdW-DF2 single point in our DFT code, with a search for lower electronic states, 2 runs (160 to 162 atoms): 80 to 97 s each on 16 vCPUs (AMD EPYC).", "RPBE single point in our DFT code, with a search for lower electronic states, 2 runs (160 to 162 atoms): 66 to 83 s each on 16 vCPUs (AMD EPYC).", "HSE06-D3(BJ) single point in our DFT code, with a search for lower electronic states, 2 runs (160 to 162 atoms): 31 to 36 s each on one H200.", "ωB97M-V single point in our DFT code, with a search for lower electronic states (160 atoms): 80 s on one H200.", "search for a molecule's low forms with the learned potential OrbMol-v2, 2 runs (3 to 5 atoms): 18 s each on 8 vCPUs (AMD EPYC).", "r²SCAN+rVV10 relaxation of a molecule in our DFT code, with the learned potential OrbMol-v2 choosing the steps, 2 runs (3 to 5 atoms): 15 to 111 s each on 16 vCPUs (AMD EPYC).", "r²SCAN+rVV10 single point of a molecule in our DFT code, with a search for lower electronic states, 2 runs (3 to 5 atoms): 31 to 92 s each on 8 vCPUs (AMD EPYC).", "rev-vdW-DF2 single point of a molecule in our DFT code, with a search for lower electronic states, 2 runs (3 to 5 atoms): 24 to 30 s each on 8 vCPUs (AMD EPYC).", "RPBE single point of a molecule in our DFT code, with a search for lower electronic states, 2 runs (3 to 5 atoms): 10 to 20 s each on 8 vCPUs (AMD EPYC).", "HSE06-D3(BJ) single point of a molecule in our DFT code, with a search for lower electronic states (5 atoms): 26 s on 8 vCPUs (AMD EPYC).", "ωB97M-V single point of a molecule in our DFT code, with a search for lower electronic states (5 atoms): 57 s on 8 vCPUs (AMD EPYC).", "anneals by molecular dynamics, and relaxations with a learned potential, and not DFT (162 atoms): 117 s on one shared H100.", "ωB97M-V single point in our DFT code, with a search for lower electronic states (162 atoms): 103 s on one H100.", "HSE06-D3(BJ) single point of a molecule in our DFT code, with a search for lower electronic states (3 atoms): 16 s on one H200.", "ωB97M-V single point of a molecule in our DFT code, with a search for lower electronic states (3 atoms): 18 s on one H200."]}